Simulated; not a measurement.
{"formula": "BaCaPb2Cl8", "space_group": "Pmmm", "property": "refractive index and optical absorption", "method": {"name": "r²SCAN with spin–orbit coupling, by independent particles, with the shift that would give HSE06's gap without the coupling, and without excitons, local fields or phonons", "program": "dft", "known_error": "In our tests it missed 15 measured gaps of compounds of Tl, Pb or Bi by 0.4 eV on average, mostly too low, and eight refractive indices were 4% too high."}, "notes": ["Each transition is smeared by 0.1 eV, which limits how well an onset is placed.", "In our tests on five halides of Tl or Pb, HSE06's gap with the coupling was 0.4 to 1.0 eV narrower than the measured one.", "The remaining notes are on the crystal's structure and ground state.", "Without spin–orbit coupling, the gap in r²SCAN+rVV10 of a halide of Tl or Pb is typically about 10% too narrow.", "With spin–orbit coupling a gap in r²SCAN+rVV10 is usually too narrow, so it needn't be nearer the real one than the gap without."], "structure": {"cell": {"a": 4.983, "b": 6.967, "c": 9.757}, "sites": [["Ba", "1a", 0, 0, 0], ["Ca", "1c", 0, 0, 0.5], ["Pb", "2t", 0.5, 0.5, 0.2606], ["Cl", "2o", 0.5, 0.2612, 0], ["Cl", "2p", 0.5, 0.2363, 0.5], ["Cl", "4u", 0, 0.2512, 0.267]], "relaxed_in": "r²SCAN+rVV10", "starting_structure": "a calculated one from the Alexandria database"}, "values": {"refractive_index_at_long_wavelengths": 1.95, "electronic_permittivity": 3.81, "refractive_index_at_589_nm": 2.01, "refractive_index_at_589_nm_by_polarisation": {"along a": 2.01, "along b": 2.02, "along c": 2.01}, "birefringence_at_long_wavelengths": 0.007, "birefringence_at_589_nm": 0.008, "abbe_number": 21, "onset_of_direct_absorption_at_1_per_μm_eV": 4.32, "onset_above_band_gap_eV": 0.56, "onset_of_direct_absorption_at_10_per_μm_eV": 4.51, "direct_absorption_at_589_nm_per_μm": 0, "efficiency_of_an_ideal_solar_cell_0.5_μm_thick_by_direct_absorption_percent": 0.0}, "ground_state": {"method": "r²SCAN+rVV10", "program": "dft", "energy_above_hull_meV_per_atom": 41, "magnetic_order": "none"}, "notes_on_the_results": {"notes": ["Every transition is moved up by 0.55 eV, which without the coupling would make the least direct gap 4.27 eV, as in HSE06. The coupling narrows r²SCAN's least direct gap by 0.50 eV, to 3.22 eV, which the shift makes 3.76 eV. It narrows r²SCAN's band gap by 0.50 eV, and the same change turns the 4.27 eV in HSE06 into 3.76 eV.", "Direct absorption that is under 1 per μm, but can still matter in a thick piece, begins at the least direct gap of 3.76 eV.", "The polarisations' onsets lie close together: their spread, from where one reaches 1 per μm to where all do, is 0.08 eV.", "Up to 11 eV, the mean ε₂, smoothed by 0.1 eV, has peaks of 4.5 at 4.9 eV, 5.5 at 6.6 eV, 4.0 at 7.9 eV and 3.3 at 9.5 eV.", "Without the coupling, by the same functional and shift, absorption would reach 1 per μm at 4.86 eV, which is 0.59 eV above its band gap of 4.27 eV; the spread between polarisations would be 0.11 eV; the index at 589 nm would be 1.97; the Abbe number would be 26.3; a film's efficiency would be 0.0%.", "The remaining notes are on the crystal's structure and ground state.", "The crystal's relaxation began in space group P2/m with 12 atoms in the primitive cell, and ended within 0.03 Å of the higher symmetry of space group Pmmm."]}, "run_times": {"this_property": ["r²SCAN single point, 2 runs (12 atoms): 16 s (36 k-points) and 34 s (120 k-points) on 4 vCPUs (Intel Xeon).", "r²SCAN single point with band energies (12 atoms, 36 k-points, bands at 74 k-points): 5 s on 16 vCPUs (AMD EPYC).", "r²SCAN single point with band energies (12 atoms, 36 k-points, bands at 5 k-points): 13 s on 4 vCPUs (Intel Xeon).", "HSE06 single point with band energies (12 atoms, 16 k-points, bands at 3 k-points): 7 s on 16 vCPUs (AMD EPYC).", "r²SCAN+SOC single point with band energies (12 atoms, 36 k-points, with a search for the band edges over many further k-points): 15 s on 16 vCPUs (Intel Xeon).", "r²SCAN+SOC single point with independent-particle optics (12 atoms, 32 k-points, 864-point k-mesh for the optics, 246 bands): 3.2 min on 16 vCPUs (AMD EPYC).", "r²SCAN single point with independent-particle optics (12 atoms, 32 k-points, 864-point k-mesh for the optics, 123 bands): 50 s on 16 vCPUs (Intel Xeon).", "r²SCAN single point with independent-particle optics (12 atoms, 48 k-points, 24-point k-mesh for the optics, 123 bands, k·p interpolation between the k-points): 2.0 min on 4 vCPUs (Intel Xeon).", "Together these used 84 vCPU-minutes."]}}